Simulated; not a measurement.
{"formula": "NaLuPo2", "space_group": "R-3m", "property": "spin–orbit splittings at the band edges", "method": {"name": "r²SCAN with spin–orbit coupling", "program": "dft", "known_error": "In our tests on 11 semiconductors with no atom heavier than tellurium, r²SCAN's split-off energies were typically 5% under the measured ones (in Carrier and Wei, arXiv:cond-mat/0403409), while its gaps are usually too narrow, and its spin splittings have had only one test against measurement (Sakano et al., arXiv:1205.3005)."}, "notes": ["The bands, and so the gap, were made self-consistent with spin–orbit coupling, with no atom moved.", "The crystal has an inversion, which with time reversal keeps every level twofold, so no band's spins are split.", "Coordinates of k are in the reciprocal axes of the conventional cell.", "The remaining notes are on the crystal's structure and ground state.", "Nearly all the compounds of Po from which the hull is built are copies of like elements' compounds, so a missing competing phase is likelier than usual.", "Without spin–orbit coupling, the gap in r²SCAN+rVV10 of a compound of Pb, Bi or Po can be far wider than the real one, as it is in PbTe and Bi₂Te₃.", "With spin–orbit coupling a gap in r²SCAN+rVV10 is usually too narrow, so it needn't be nearer the real one than the gap without."], "structure": {"cell": {"a": 4.433, "c": 22.802}, "sites": [["Na", "3a", 0, 0, 0], ["Lu", "3b", 0, 0, 0.5], ["Po", "6c", 0, 0, 0.2444]], "relaxed_in": "r²SCAN+rVV10", "starting_structure": "a guess, made by putting other elements into another crystal's structure, with its cell estimated from like compounds, by learned potentials and a fit to DFT's volumes"}, "values": {"r²SCAN_gap_without_the_coupling_eV": 1.35, "r²SCAN_gap_with_the_coupling_eV": 0.52, "valence_top_at": "Γ", "conduction_bottom_at": "zone-boundary point k = (0, 0.5, 1)", "valence_spin_splitting_meV": 0, "valence_spin_splitting_coefficient_α_eV_Å": 0, "conduction_spin_splitting_meV": 0, "conduction_spin_splitting_coefficient_α_eV_Å": 0}, "ground_state": {"method": "r²SCAN+rVV10", "program": "dft", "energy_above_hull_meV_per_atom": 0, "magnetic_order": "none"}, "notes_on_the_results": {"notes": ["Without the coupling, the valence edge at Γ has three levels within 323 meV. With it, the second pair of levels there lies 256 meV lower than the first, and the third 1.96 eV lower. The closest fit to one threefold level has a split-off energy of 1.81 eV. That doesn't count as a value, since levels so far apart may be unrelated, and fit by chance.", "Without the coupling, the conduction edge isn't a threefold level that lies clear of the other bands, so it gets no split-off energy."]}, "run_times": {"this_property": ["r²SCAN single point, 2 runs (4 atoms): 9 s (75 k-points) and 17 s (338 k-points) on 4 vCPUs (Intel Xeon).", "r²SCAN single point with band energies, 2 runs (4 atoms, 75 k-points): 10 s (bands at 8 k-points) and 21 s (bands at 69 k-points) on 4 vCPUs (Intel Xeon).", "r²SCAN+SOC single point with band energies (4 atoms, 75 k-points, with a search for the band edges over many further k-points): 40 s on 16 vCPUs (Intel Xeon).", "Together these used 14 vCPU-minutes."]}}